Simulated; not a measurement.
{"formula": "CsNb4Cl11", "space_group": "Pmma", "property": "effective masses", "method": {"name": "r²SCAN without spin–orbit coupling or phonons, as the bare bands' conductivity masses, averaged over each edge's carriers at 300 K", "program": "The DFT code and BoltzTraP2 26.3.1"}, "notes": ["A carrier's mass is the harmonic mean over directions.", "The distance to the next band is the least at one k-point, among the states within 0.1 eV of the edge.", "Coordinates of k are in the reciprocal axes of the conventional cell."], "caution": "Some of these results are doubtful; see the notes after them.", "values": {"electron_mass_mₑ": 3.9, "electron_masses_by_direction_mₑ": {"along b": 2.5, "along c": 3.5, "along a": 12}, "electron_density_of_states_mass_mₑ": 4.0, "effective_density_of_conduction_states_at_300_K_per_cm3": 2e+20, "conduction_bottom_at": "zone-boundary point k = (0, 0, 0.5)", "distance_to_the_next_conduction_band_eV": 0.0, "hole_mass_mₑ": 3.2, "hole_masses_by_direction_mₑ": {"along a": 1.2, "along c": 14, "along b": 21}, "hole_density_of_states_mass_mₑ": 6.9, "effective_density_of_valence_states_at_300_K_per_cm3": 4.6e+20, "valence_top_at": "Γ", "distance_to_the_next_valence_band_eV": 0.02}, "structure": {"cell": {"a": 16.232, "b": 6.977, "c": 6.922}, "sites": [["Cs", "2e", 0.25, 0, 0.4806], ["Nb", "4g", 0, 0.2874, 0], ["Nb", "4j", 0.1406, 0.5, 0.8798], ["Cl", "2f", 0.25, 0.5, 0.6001], ["Cl", "4i", 0.0831, 0, 0.133], ["Cl", "4j", 0.0862, 0.5, 0.2084], ["Cl", "4k", 0.25, 0.2678, 0.0124], ["Cl", "8l", 0.0774, 0.2493, 0.6898]], "relaxed_in": "r²SCAN", "starting_structure": "a measured one from the Crystallography Open Database"}, "ground_state": {"method": "r²SCAN", "program": "dft", "energy_above_hull_meV_per_atom": 0, "magnetic_order": "none"}, "notes_on_the_results": {"notes": ["The gap of these bands, 0.65 eV, is well under HSE06's with spin–orbit coupling, 1.31, so their edges may be other states than the real ones, or have other shapes.", "The remaining notes are on the crystal's structure and ground state.", "Its volume ends 5% larger than in the measured structure from which it began, which is beyond the usual error.", "At its size, the gap in r²SCAN is typically 20 to 40% too narrow, by our tests, and can be under half the real one."], "on_the_method": {"known_error": "We have no test on bands as narrow as its electrons' and holes', whose masses depend strongly on the functional, and whose real carriers often hop as small polarons."}}, "run_times": {"this_property": ["r²SCAN single point with band energies, 7 runs (32 atoms, 32 k-points): from 10 s (bands at 1 k-point) to 1.7 min (bands at 320 k-points) on 16 vCPUs (AMD EPYC), summing to 6.5 min.", "BoltzTraP2, band interpolation and Boltzmann transport (32 atoms, 6 bands, 526 irreducible k-points): 8 s on 4 vCPUs (AMD EPYC).", "Together these used 1.8 vCPU-hours."]}}